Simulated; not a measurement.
{"formula": "AgGa3As2Se2", "space_group": "P-4m2", "property": "point defect", "of": {"defect": "Mg on Ga's site", "site": ["Ga", "2f", 0.5, 0.5, 0.2637]}, "method": {"name": "r²SCAN supercell at one k-point, searched from several starting structures in PBEsol, corrected for its size, and set against HSE06's band edges", "program": "VASP 6.6.1, with our DFT code for the band edges and the permittivity, and pydefect 0.10.1 for the correction", "known_error": "Twenty-four acceptors' levels were 0.26 eV from measured ones on average, and mostly too deep; formation energies were 0.5 eV off for Schottky and Frenkel pairs, nearly all in halides, and a like calculation of neutral oxygen vacancies was 0.8 eV off."}, "notes": ["Only the nearest neighbours are listed, so longer bonds may be left out.", "The remaining notes are on the crystal's structure and ground state.", "r²SCAN puts Cu's and Ag's filled d levels too high, so such a compound's gap is typically 0.6 to 1.1 eV too narrow, and can close."], "structure": {"cell": {"a": 3.992, "c": 11.979}, "sites": [["Ag", "1a", 0, 0, 0], ["Ga", "1d", 0, 0, 0.5], ["Ga", "2f", 0.5, 0.5, 0.2637], ["As", "2g", 0, 0.5, 0.3815], ["Se", "2g", 0, 0.5, 0.855]], "relaxed_in": "r²SCAN", "starting_structure": "a calculated one, made by putting other elements into a structure from the Materials Project or the Crystallography Open Database and relaxing it with the learned potential PET-OMat"}, "values": {"host_band_gap_eV": 0.94, "stable_charges": [0, -1], "transition_levels": [{"charges": "0/-1", "above_valence_band_eV": 0.05, "below_conduction_band_eV": 0.89, "kind": "shallow acceptor"}], "formation_energy_with_fermi_level_at_valence_band_top_eV": {"0": 1.22, "-1": 1.27}, "formation_energy_with_fermi_level_in_mid_gap_eV": 0.8, "growth_for_these_energies": {"favours_the_defect": "most", "chemical_potentials_from_elements_at_0_K_eV": {"Mg": -2.32, "Ga": -0.91}, "in_equilibrium_with": ["the phases into which the crystal would decompose, in its place", "elemental Ag", "elemental As", "solid GaAs from the Materials Project", "solid MgSe from the Materials Project"]}}, "ground_state": {"method": "r²SCAN", "program": "our DFT code", "energy_above_hull_meV_per_atom": 16, "magnetic_order": "none"}, "notes_on_the_results": {"notes": ["Charges from +1 to −1 were calculated, in a supercell of 64 atoms whose images lie 11.3 Å apart. There, at one mean-value k-point, away from Γ, VASP relaxed seven defect structures with PBEsol, and then, with r²SCAN, the best at each charge that the defect held. A relaxation stops, often at its first step in the second functional, once it is predicted to gain under 4 meV more in the first or 8 meV in the second, and that gain is counted. One that runs out of steps may have up to 50 meV left. The size correction (after Kumagai and Oba) uses a static permittivity of 10.4 to 11.9 by axis, from our DFT code's perturbation theory with r²SCAN. That functional gives this crystal a direct gap of only 0.45 eV, so the permittivity is a rough one, from a coarse k-mesh that avoids the points of high symmetry. Of two sites it is on the one that is lowest at a charge of −1, by 0.60 eV in PBEsol. Its other charges were started only there, and on another site its levels may differ.", "Aligned by the mean electrostatic potential, HSE06's valence-band top lies 0.28 eV below r²SCAN's, and its conduction-band bottom 0.24 eV above r²SCAN's, whose gap is 0.42 eV with the supercell's settings. Unless it is said below, a deep level stays put while those edges move, so its depth changes by that edge's shift.", "The level (0/−1) is shallow: no deeper state of its hole was found by a search that began in PBEsol, and a hydrogen-like model with a calculated band mass of 0.5 free-electron masses binds it by roughly 0.053 eV.", "At a charge of −1, it has 2 Se at 2.53 Å and 2 As at 2.58 Å, where Ga had 2 As at 2.44 Å and 2 Se at 2.45 Å, and lies 0.3 Å off the site.", "These energies put the crystal 16 meV per atom above its competing phases of other formulas, which is within the functional's error, so it is taken as level with them, which narrows the chemical potentials' range or fixes them."]}, "run_times": {"this_property": ["Our DFT code, r²SCAN single point (8 atoms, 50 k-points): 8 s on 4 vCPUs (AMD EPYC).", "Our DFT code, HSE06 single point with band energies (8 atoms, 147 k-points, bands at 1 k-point): 65 s on 16 vCPUs (AMD EPYC).", "Our DFT code, HSE06 single point (8 atoms, 147 k-points): 44 s on 16 vCPUs (AMD EPYC).", "Our DFT code, r²SCAN single point with band energies (8 atoms, 150 k-points, bands at 4 k-points): 10 s on 4 vCPUs (AMD EPYC).", "Our DFT code, r²SCAN DFPT permittivity and Born charges with their ground state (8 atoms, 50 k-points): 4.7 min on 4 vCPUs (AMD EPYC).", "Our DFT code, r²SCAN DFPT Γ-point phonons with their ground state (8 atoms, 50 k-points): 18 min on 4 vCPUs (AMD EPYC).", "pydefect, finite-size charge corrections, 6 runs: 2 to 3 s each on 4 vCPUs, summing to 17 s.", "Its runs, timed or not, include those on the perfect crystal, and any on an element, but not those behind its hull of competing phases."]}}